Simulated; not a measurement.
{"formula": "Cs3KOs2O8", "space_group": "P-3m1", "property": "magnetic ground state among collinear orders", "method": {"name": "r²SCAN", "program": "dft", "known_error": "On insulators without a U in our tests, it told rightly whether a magnet has a net moment or is an antiferromagnet in 124 of 135, missed measured ordered moments by 0.4 μB on average, and gave an order to 9 of 22 that really have none. Its competing phases and elements may have used any of our builds. Put on one zero, their energies agreed within 0.13 meV per atom in nine of ten, but about one magnetic run in fifty ended in another state."}, "notes": ["The moments are spins alone, and a site's is that within a sphere whose radius is about 0.4 of its atom's shortest bond. That holds only a third to three quarters of a 4d or 5d ion's spin.", "A label such as O1 counts that element's sites, in the structure's order.", "The values with spin–orbit coupling rest on a further run, with no atom moved and the spins started along c. All the others leave it out.", "With spin–orbit coupling a gap in r²SCAN is usually too narrow, so it needn't be nearer the real one than the gap without.", "The magnetic orders were compared without spin–orbit coupling, which is strong on Os, and can change which is lowest."], "caution": "Some of these results are doubtful; see the notes after them.", "structure": {"cell": {"a": 6.438, "c": 8.422}, "sites": [["Cs", "1a", 0, 0, 0], ["Cs", "2d", "1/3", "2/3", 0.3438], ["K", "1b", 0, 0, 0.5], ["Os", "2d", "1/3", "2/3", 0.7897], ["O", "2d", "1/3", "2/3", 0.9994], ["O", "6i", 0.185, 0.815, 0.7044]], "relaxed_in": "r²SCAN", "starting_structure": "a calculated one from the Alexandria database"}, "values": {"magnetic_order": "antiferromagnetic", "kind_of_order_is_decided_in_this_method": true, "net_moment_μB_per_formula_unit": 0.0, "site_moments_μB": {"Os": [0.66, -0.66], "O1": [0.15, -0.15], "O2": [0.18, -0.18]}, "with_spin_orbit": {"sizes_of_spin_moments_μB": {"Os": 0.64, "O": 0.17}}, "without_it_on_the_same_k_points": {"sizes_of_spin_moments_μB": {"Os": 0.66, "O": 0.17}}, "list_of_orders": [{"order": "the ground state's order (spins opposed in 2/3 of the Os–Os pairs at 5.14 Å and 2/3 at 6.13 Å)", "energy_meV_per_magnetic_atom": -3.2}, {"order": "spins opposed in 2/3 of the Os–Os pairs at 5.14 Å and 1/3 at 6.13 Å", "energy_meV_per_magnetic_atom": -3.1}, {"order": "spins opposed in 1/3 of the Os–Os pairs at 5.14 Å and 2/3 at 6.13 Å", "energy_meV_per_magnetic_atom": -3.1}, {"order": "spins opposed in 1/3 of the Os–Os pairs at 5.14 Å and 1/3 at 6.13 Å", "energy_meV_per_magnetic_atom": -2.7}, {"order": "spins opposed in all of the Os–Os pairs at 5.14 Å and all at 6.13 Å", "energy_meV_per_magnetic_atom": -1.8}, {"order": "parallel spins", "energy_meV_per_magnetic_atom": 0}]}, "ground_state": {"method": "r²SCAN", "program": "dft", "energy_above_hull_meV_per_atom": 20}, "notes_on_the_results": {"notes": ["By their coarse meshes of k-points, the list's energies can be several meV off.", "Spins are opposed in 2/3 of the Os–Os pairs at 5.14 Å and in 2/3 at 6.13 Å. The spins form alternating (102) layers, 3.4 Å apart.", "This is the lowest state found from nine collinear starts. The list's distances and energies, per Os, are from rougher runs with fewer k-points, on the structure relaxed from parallel spins. With the full k-points, and relaxed only where that promised a gain, this state lies 3.2 meV per Os below parallel spins. Relaxing this order promised next to no gain, so its structure is the one to which the parallel start relaxed. The list leaves out further states, from −1.1 up.", "Without a U, the gap in r²SCAN of a compound with moments on an open d shell can be several times too narrow."]}}